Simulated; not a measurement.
{"formula": "KTl3U2S6", "space_group": "C2/m", "property": "Bader charges", "method": {"name": "r²SCAN+rVV10, with Bader's analysis of the density", "program": "our DFT code", "known_error": "In our tests on over 100 crystals, our DFT code's and VASP's mean charges of an element differed by 0.01 e in the median, and by about 0.3 e at most, in perchlorates, where our DFT code's match a calculation with all the electrons."}, "notes": ["Sites are numbered by element in the order of the structure's list, and are given only where an element's atoms differ by 0.05 e or more.", "A Bader charge is not an oxidation state: in a salt it's usually smaller, and in an alloy it also counts how the atoms share the space.", "Our own script averages the atoms' charges, and gives any maximum of the density on a bond between two like atoms of a non-metal or metalloid to those atoms.", "The values leave out spin–orbit coupling.", "The remaining notes are on the crystal's structure and ground state.", "A partly filled 5f shell has several states in r²SCAN, and a calculation can end in one that is up to 0.1 eV per atom above the lowest, with another gap and another ranking of the magnetic orders.", "The ground state's moments on uranium are the spins alone, without the orbital moments that spin–orbit coupling brings. The real moments on uranium, and their order, may be quite different, or they may vanish.", "r²SCAN puts the filled 5f levels of uranium too high and the empty ones too low, so the real gap may be much wider than r²SCAN's.", "With spin–orbit coupling a gap in r²SCAN+rVV10 is usually too narrow, so it needn't be nearer the real one than the gap without.", "r²SCAN+rVV10 can choose the wrong magnetic order, or give one to a crystal that really has none."], "caution": "The crystal's structure or ground state is in some doubt; see the notes after the results.", "values": {"mean_charges_e": {"K": 0.8, "Tl": 0.6, "U": 2.08, "S": -1.13}, "charges_of_unlike_sites_e": {"S1": -1.15, "S2": -1.15, "S3": -1.08}, "mean_basin_volumes_Å3": {"K": 20.1, "Tl": 31.2, "U": 20.1, "S": 29.7}}, "structure": {"cell": {"a": 18.968, "b": 4.144, "c": 8.751, "beta": 105.03}, "sites": [["K", "2a", 0, 0, 0], ["Tl", "2c", 0, 0, 0.5], ["Tl", "4i", 0.3444, 0, 0.1717], ["U", "4i", 0.3282, 0, 0.6711], ["S", "4i", 0.1798, 0, 0.1283], ["S", "4i", 0.1786, 0, 0.5515], ["S", "4i", 0.466, 0, 0.7333]], "relaxed_in": "r²SCAN+rVV10", "starting_structure": "a calculated one from the Alexandria database"}, "ground_state": {"method": "r²SCAN+rVV10", "program": "our DFT code", "energy_above_hull_meV_per_atom": 40, "magnetic_order": "antiferromagnetic", "kind_of_order_is_decided_in_this_method": false}, "notes_on_the_results": {"notes": ["The remaining notes are on the crystal's structure and ground state.", "The magnetic order is undecided, since the lowest states are too close to rank with confidence.", "In rougher runs, whose k-points may differ, another magnetic order lies only 1.9 meV per U above the one that is given, and has a gap in r²SCAN+rVV10 that is about 0.3 eV wider."]}, "run_times": {"this_property": ["Our DFT code, r²SCAN+rVV10 single point with Bader charges (24 atoms, 72 k-points, spin-polarised): 11 min on 16 vCPUs (Intel Xeon)."]}}